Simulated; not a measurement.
{"material": "amorphous Sb₂₄As₂₁Ge₁₆Se₃₉", "family": "selector and phase-change alloys", "design": {"base": "Se", "second": "As", "second_percent": 21, "third": "Ge", "third_percent": 16, "fourth": "Sb", "fourth_percent": 24}, "nominal_atomic_percent": {"As": 21.0, "Ge": 16.0, "Sb": 24.0, "Se": 39.0}, "method": "A learned potential (a NEP) cooled 6 melts of about 100 atoms (starting temperature 1200 K) at 0.7 K/ps, under 0.3 GPa, and another, PET-MAD, annealed them. r²SCAN+rVV10 then relaxed each glass's atoms and volume at 0 K. The melts were cooled under a load, which was chosen to bring six trial glasses near their measured densities. So fast a quench leaves more disorder than a real glass has, and the composition may really crystallise or unmix. The cells were relaxed in r²SCAN+rVV10 at one k-point, without spin, first by VASP and then more tightly by our DFT code, which moved a cell's atoms by up to 0.26 Å. The density, the neighbours, the spectrum and HSE06's levels are our DFT code's, of the cells as it left them. The moduli, the formation energy and any dielectric constant are VASP's, of the cells as VASP had left them. A cell counts as relaxed if no force is over 0.15 eV/Å. A learned potential proposes how the ions follow a strain or a field, and directions in which it slides are pinned. That can leave one cell's modulus a fifth too high. The moduli are Voigt's averages, an upper bound. Neighbours are counted within 0.4 Å of the sum of their covalent radii but not across four-membered rings, and their means are over the atoms. The mean bond length averages each kind of bond's median. The formation energy is from the elements' crystals and molecules, whose runs had their own cutoff and k-meshes, with no correction. The electrons' responses are plain r²SCAN's. The spectrum is our DFT code's, of independent electrons on a 2×2×2 mesh, with the empty bands raised by HSE06's shift. Tauc's line is fitted where α is 100,000 to 400,000 per cm. The index is at 1550 nm, from that spectrum alone. The index leaves out the defects' absorption, below the Tauc gap or under 0.25 eV in r²SCAN. From that cut up to the foot of the range of Tauc's fit, or to 0.2 eV above the cut if that is higher, ε₂ is capped by a curve of Tauc's form, (1 − cut/E)², which is scaled to meet the spectrum there, so that ε₂ falls to zero with no step. That shape is a choice. The index's standard error holds the cut and the cap still. A nearly gapless cell's index can be a fifth from the others'. In plain r²SCAN the mean gap of the cells is 0.62 eV at Γ, but 0.45 eV on the spectrum's mesh, so a gap at Γ can overstate a cell's band gap.", "check_against_measurements": {"summary": "Against measurements on chalcogenide films and glasses, this method's mean error, and its root-mean-square error in a change, were: density 3% low and 4% (32 cases, and 1 with no value); Young's modulus 14% low and 20% (32 cases); index 7% high and 11% (18 cases); dielectric constant κ 4% high and 24% (8 cases, and 2 with no value); Tauc gap 22% low and 29% (27 cases). Over amorphous materials of all sorts, they were 1% high and 2% for 50 bond lengths, and 1% high and 13% for 53 coordination numbers. Between like materials the Tauc gap did no better than predicting no change. There were too few cases to judge dielectric constant κ. No formation energy or thermal conductivity was compared. The check didn't have the cap on the spectrum, or our DFT code's relaxation, spectra and levels, so the errors with those are untested.", "properties": {"density": {"bar": "met", "least_change_taken_as_resolved": "10%"}, "Young's modulus": {"bar": "missed, with an error in a change of 20%, against a bar of 13% and 44% for predicting no change", "least_change_taken_as_resolved": "22%"}, "refractive index": {"bar": "missed, with an error in a change of 11%, against a bar of 3.5% and 22% for predicting no change", "least_change_taken_as_resolved": "13%"}, "mean bond length": {"bar": "missed, with an error in a change of 2.7% among films, against a bar of 2% and 22% for predicting no change", "least_change_taken_as_resolved": "4%"}, "mean coordination number": {"bar": "missed, with an error in a change of 13% (15% among films), against a bar of 10% and 69% for predicting no change", "least_change_taken_as_resolved": "17%"}}, "failed": {"Tauc gap, between like materials": "an error in a change of 29%, against a bar of 9% and 24% for predicting no change"}}, "density_g_per_cm3": {"mean": 4.998, "standard_error": 0.032, "cells": 6}, "youngs_modulus_gpa": null, "refractive_index": {"mean": 3.498, "standard_error": 0.046, "cells": 6}, "static_dielectric_constant": {"mean": 18.95, "standard_error": 0.729, "cells": 3}, "tauc_gap_ev": {"mean": 0.962, "standard_error": 0.077, "cells": 6}, "mean_coordination": {"mean": 2.85, "standard_error": 0.011, "cells": 6}, "mean_bond_length_angstrom": {"mean": 2.551, "standard_error": 0.002, "cells": 6}, "formation_energy_ev_per_atom": {"mean": -0.069, "standard_error": 0.004, "cells": 6}, "reuss_lower_bound_on_youngs_modulus_gpa": null, "neighbours": {"As": {"As": {"number": 1.175, "median_distance_angstrom": 2.475}, "Ge": {"number": 0.706, "median_distance_angstrom": 2.466}, "Sb": {"number": 0.944, "median_distance_angstrom": 2.695}, "Se": {"number": 0.262, "median_distance_angstrom": 2.411}}, "Ge": {"As": {"number": 0.927, "median_distance_angstrom": 2.466}, "Ge": {"number": 0.167, "median_distance_angstrom": 2.499}, "Sb": {"number": 0.292, "median_distance_angstrom": 2.712}, "Se": {"number": 2.469, "median_distance_angstrom": 2.397}}, "Sb": {"As": {"number": 0.826, "median_distance_angstrom": 2.695}, "Ge": {"number": 0.194, "median_distance_angstrom": 2.712}, "Sb": {"number": 0.542, "median_distance_angstrom": 2.922}, "Se": {"number": 1.583, "median_distance_angstrom": 2.632}}, "Se": {"As": {"number": 0.141, "median_distance_angstrom": 2.411}, "Ge": {"number": 1.013, "median_distance_angstrom": 2.397}, "Sb": {"number": 0.974, "median_distance_angstrom": 2.632}}}, "spectrum": {"note": "Near and below the gap it includes the defect states that so fast a quench leaves. There one cell's transition can dominate, and so coarse a mesh can exaggerate it. Points that those lowest transitions dominate are left out.", "photon_energy_ev": [1.0, 1.5, 2.0, 2.5, 3.0, 3.5, 4.0], "epsilon_2": [2.127, 4.02, 7.285, 10.22, 12.289, 12.79, 12.786]}, "each_cells_hse06_gap_between_levels_at_gamma_ev": [0.548, 1.316, 0.848, 1.027, 0.957, 0.536], "hse06_shift_of_the_spectrum_ev": 0.324, "each_cells_refractive_index": [3.468, 3.366, 3.663, 3.48, 3.593, 3.41], "notes_on_the_results": {"why_null": "Values of youngs_modulus_gpa and reuss_lower_bound_on_youngs_modulus_gpa that aren't known to be sound are left out.", "remarks": ["Cell 1 gave no response to a field. As VASP had left it, its gap in r²SCAN is under 0.25 eV, which is too narrow for a finite field.", "HSE06's highest filled and lowest empty levels at Γ may be a defect's.", "HSE06's shift is how much further apart it puts the six levels on each side of the gap, on average, than r²SCAN does.", "Tauc's line is fitted to the cells' mean r²SCAN spectrum of independent electrons, raised by HSE06's shift, where α is 100,000 to 400,000 cm⁻¹.", "The cells that have a spectrum have a mean density of 4.998 g/cm³.", "The index depends on the place and the shape of its cut. With a linear ramp from 0.2 eV below the cut to 0.2 eV above it, in place of the cap, it would be 3.613."]}, "run_times": ["melt and quench on a learned NEP in LAMMPS, and an anneal on PET-MAD-S 1.6, 6 runs (98 to 102 atoms): 997 to 2,104 s each on 4 vCPUs (AMD EPYC).", "r²SCAN+rVV10 relaxation in our DFT code, 6 runs (98 to 102 atoms): 173 to 269 s each on 8 vCPUs (AMD EPYC, Intel Xeon).", "r²SCAN optical spectrum and HSE06 levels in our DFT code, 6 runs (98 to 102 atoms): 114 to 142 s each on 16 vCPUs (AMD EPYC)."]}